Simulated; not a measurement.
{"series": "infrared bands: on Ge(100)-(2×1), with one OH and one H on each dimer, and every OH on the same side of the row: HfL₄ binds at O–H and loses L as HL", "what_changes": "the ligand L", "about": "These values are gathered from the members' own records, and the series may have further members that aren't given here. A pair of members is compared in the methods that have both. The methods disagree on it if two put it in opposite orders, each by more than any stated margin, and it's otherwise too close to tell if one is within that margin. Signs are counted likewise. A percentage is null where the mean size is within the margin. Agreement between methods doesn't show that they're right.", "quantities": [{"quantity": "the harmonic wavenumber of the highest heavy-atom stretch of O on A and M, after the step, in cm⁻¹", "methods_and_checks": ["Plane-wave PAW DFT on slabs in VASP 6.6.1, with each method's force constants at its own minimum, for the atoms around the named group alone. In the quantity's name, M stands for an added group's central atom, A for one of the face's own atoms other than C, N, O or a chalcogen, and Hal for a halogen. A mean is over r²SCAN+rVV10's modes of that motion, by our code's assignment, whatever their phase or intensity, so neither it nor a highest mode need be where a member's band peaks. The other methods' modes are matched to those. Anharmonicity, which these values lack, lowers a stretch of H by about 4%, or more if it's hydrogen-bonded. Against 31 measured bands of groups on semiconductors, r²SCAN+rVV10's wavenumbers (with anharmonicity for stretches of H, and otherwise harmonic) are a median 0.6% off, or 12 cm⁻¹, with 12 too high. 30 are within 6%, and the worst is 7% off. Of 23 differences of 20 cm⁻¹ or more between like bands, 23 have the right sign, and their median error is 30%. That passed our marks, which were a median of 2.5%, nine in ten within 6%, four signs in five, and differences to 50%."], "members": [{"member": "Cl", "note": "Here it's the highest heavy-atom stretch of O on Ge and Hf.", "r²SCAN+rVV10": 789.0, "rev-vdW-DF2": 761.0, "PBEsol": 776.0}, {"member": "NEtMe", "note": "Here it's the highest heavy-atom stretch of O on Ge and Hf.", "r²SCAN+rVV10": 854.0, "rev-vdW-DF2": 817.0, "PBEsol": 828.0}, {"member": "NMe₂", "note": "Here it's the highest heavy-atom stretch of O on Ge and Hf.", "r²SCAN+rVV10": 869.0, "rev-vdW-DF2": 834.0, "PBEsol": 845.0}], "agreement": {"margin": 10.0, "all methods": {"on_each_member's_sign": {"agree": 3, "disagree": 0}, "on_each_pair's_order": {"agree": 3, "disagree": 0}}, "rev-vdW-DF2 against r²SCAN+rVV10": {"on_each_member's_sign": {"agree": 3, "disagree": 0}, "on_each_pair's_order": {"agree": 3, "disagree": 0}, "mean_difference": -33.3, "mean_absolute_difference_as_percent_of_the_mean_size": 4.0, "mean_absolute_difference_in_changes_between_members_as_percent_of_their_mean_size": 11.2}, "PBEsol against r²SCAN+rVV10": {"on_each_member's_sign": {"agree": 3, "disagree": 0}, "on_each_pair's_order": {"agree": 3, "disagree": 0}, "mean_difference": -21.0, "mean_absolute_difference_as_percent_of_the_mean_size": 2.5, "mean_absolute_difference_in_changes_between_members_as_percent_of_their_mean_size": 16.2}}}, {"quantity": "the harmonic wavenumber of the mean O–H stretch of hydrogen-bonded OH on A, after the step, in cm⁻¹", "methods_and_checks": ["Plane-wave PAW DFT on slabs in VASP 6.6.1, with each method's force constants at its own minimum, for the atoms around the named group alone. In the quantity's name, M stands for an added group's central atom, A for one of the face's own atoms other than C, N, O or a chalcogen, and Hal for a halogen. A mean is over r²SCAN+rVV10's modes of that motion, by our code's assignment, whatever their phase or intensity, so neither it nor a highest mode need be where a member's band peaks. The other methods' modes are matched to those. Anharmonicity, which these values lack, lowers a stretch of H by about 4%, or more if it's hydrogen-bonded. Against 31 measured bands of groups on semiconductors, r²SCAN+rVV10's wavenumbers (with anharmonicity for stretches of H, and otherwise harmonic) are a median 0.6% off, or 12 cm⁻¹, with 12 too high. 30 are within 6%, and the worst is 7% off. Of 23 differences of 20 cm⁻¹ or more between like bands, 23 have the right sign, and their median error is 30%. That passed our marks, which were a median of 2.5%, nine in ten within 6%, four signs in five, and differences to 50%."], "members": [{"member": "NEtMe", "note": "Here it's the mean O–H stretch of hydrogen-bonded OH on Ge.", "r²SCAN+rVV10": 3241.0, "rev-vdW-DF2": 3108.0, "PBEsol": 2970.0}, {"member": "NMe₂", "note": "Here it's the mean O–H stretch of hydrogen-bonded OH on Ge.", "r²SCAN+rVV10": 3128.0, "rev-vdW-DF2": 3065.0, "PBEsol": 2980.0}], "agreement": {"margin": 10.0, "all methods": {"on_each_member's_sign": {"agree": 2, "disagree": 0}, "on_each_pair's_order": {"agree": 0, "disagree": 0, "too_close_to_tell": 1}}, "rev-vdW-DF2 against r²SCAN+rVV10": {"on_each_member's_sign": {"agree": 2, "disagree": 0}, "on_each_pair's_order": {"agree": 1, "disagree": 0}, "mean_difference": -98.0, "mean_absolute_difference_as_percent_of_the_mean_size": 3.1, "mean_absolute_difference_in_changes_between_members_as_percent_of_their_mean_size": 61.9}, "PBEsol against r²SCAN+rVV10": {"on_each_member's_sign": {"agree": 2, "disagree": 0}, "on_each_pair's_order": {"agree": 0, "disagree": 0, "too_close_to_tell": 1}, "mean_difference": -210.0, "mean_absolute_difference_as_percent_of_the_mean_size": 6.6, "mean_absolute_difference_in_changes_between_members_as_percent_of_their_mean_size": 108.8}}}, {"quantity": "the harmonic wavenumber of the mean C–H stretch of CH₃ on N, after the step, in cm⁻¹", "methods_and_checks": ["Plane-wave PAW DFT on slabs in VASP 6.6.1, with each method's force constants at its own minimum, for the atoms around the named group alone. In the quantity's name, M stands for an added group's central atom, A for one of the face's own atoms other than C, N, O or a chalcogen, and Hal for a halogen. A mean is over r²SCAN+rVV10's modes of that motion, by our code's assignment, whatever their phase or intensity, so neither it nor a highest mode need be where a member's band peaks. The other methods' modes are matched to those. Anharmonicity, which these values lack, lowers a stretch of H by about 4%, or more if it's hydrogen-bonded. Against 31 measured bands of groups on semiconductors, r²SCAN+rVV10's wavenumbers (with anharmonicity for stretches of H, and otherwise harmonic) are a median 0.6% off, or 12 cm⁻¹, with 12 too high. 30 are within 6%, and the worst is 7% off. Of 23 differences of 20 cm⁻¹ or more between like bands, 23 have the right sign, and their median error is 30%. That passed our marks, which were a median of 2.5%, nine in ten within 6%, four signs in five, and differences to 50%."], "members": [{"member": "NEtMe", "r²SCAN+rVV10": 2989.0, "rev-vdW-DF2": 2909.0, "PBEsol": 2920.0}, {"member": "NMe₂", "r²SCAN+rVV10": 2986.0, "rev-vdW-DF2": 2906.0, "PBEsol": 2920.0}], "agreement": {"margin": 10.0, "all methods": {"on_each_member's_sign": {"agree": 2, "disagree": 0}, "on_each_pair's_order": {"agree": 0, "disagree": 0, "too_close_to_tell": 1}}, "rev-vdW-DF2 against r²SCAN+rVV10": {"on_each_member's_sign": {"agree": 2, "disagree": 0}, "on_each_pair's_order": {"agree": 0, "disagree": 0, "too_close_to_tell": 1}, "mean_difference": -80.0, "mean_absolute_difference_as_percent_of_the_mean_size": 2.7, "mean_absolute_difference_in_changes_between_members_as_percent_of_their_mean_size": null}, "PBEsol against r²SCAN+rVV10": {"on_each_member's_sign": {"agree": 2, "disagree": 0}, "on_each_pair's_order": {"agree": 0, "disagree": 0, "too_close_to_tell": 1}, "mean_difference": -67.5, "mean_absolute_difference_as_percent_of_the_mean_size": 2.3, "mean_absolute_difference_in_changes_between_members_as_percent_of_their_mean_size": null}}}, {"quantity": "the harmonic wavenumber of the mean umbrella of CH₃ on N, after the step, in cm⁻¹", "methods_and_checks": ["Plane-wave PAW DFT on slabs in VASP 6.6.1, with each method's force constants at its own minimum, for the atoms around the named group alone. In the quantity's name, M stands for an added group's central atom, A for one of the face's own atoms other than C, N, O or a chalcogen, and Hal for a halogen. A mean is over r²SCAN+rVV10's modes of that motion, by our code's assignment, whatever their phase or intensity, so neither it nor a highest mode need be where a member's band peaks. The other methods' modes are matched to those. Anharmonicity, which these values lack, lowers a stretch of H by about 4%, or more if it's hydrogen-bonded. Against 31 measured bands of groups on semiconductors, r²SCAN+rVV10's wavenumbers (with anharmonicity for stretches of H, and otherwise harmonic) are a median 0.6% off, or 12 cm⁻¹, with 12 too high. 30 are within 6%, and the worst is 7% off. Of 23 differences of 20 cm⁻¹ or more between like bands, 23 have the right sign, and their median error is 30%. That passed our marks, which were a median of 2.5%, nine in ten within 6%, four signs in five, and differences to 50%."], "members": [{"member": "NEtMe", "r²SCAN+rVV10": 1439.0, "rev-vdW-DF2": 1401.0, "PBEsol": 1376.0}, {"member": "NMe₂", "r²SCAN+rVV10": 1439.0, "rev-vdW-DF2": 1400.0, "PBEsol": 1377.0}], "agreement": {"margin": 10.0, "all methods": {"on_each_member's_sign": {"agree": 2, "disagree": 0}, "on_each_pair's_order": {"agree": 0, "disagree": 0, "too_close_to_tell": 1}}, "rev-vdW-DF2 against r²SCAN+rVV10": {"on_each_member's_sign": {"agree": 2, "disagree": 0}, "on_each_pair's_order": {"agree": 0, "disagree": 0, "too_close_to_tell": 1}, "mean_difference": -38.5, "mean_absolute_difference_as_percent_of_the_mean_size": 2.7, "mean_absolute_difference_in_changes_between_members_as_percent_of_their_mean_size": null}, "PBEsol against r²SCAN+rVV10": {"on_each_member's_sign": {"agree": 2, "disagree": 0}, "on_each_pair's_order": {"agree": 0, "disagree": 0, "too_close_to_tell": 1}, "mean_difference": -62.5, "mean_absolute_difference_as_percent_of_the_mean_size": 4.3, "mean_absolute_difference_in_changes_between_members_as_percent_of_their_mean_size": null}}}]}